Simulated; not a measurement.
{"formula": "Sr2InTaO6", "space_group": "I4/m", "property": "point defect", "of": {"defect": "La on Sr's site"}, "method": {"name": "r²SCAN supercell at one k-point, searched from several starting structures in PBEsol, corrected for its size, and set against HSE06's band edges", "program": "VASP 6.6.1, with our DFT code for the band edges and the permittivity, and pydefect 0.10.1 for the correction"}, "notes": ["Charges from +1 to −1 were calculated, in a supercell of 60 atoms whose images lie 9.9 Å apart. There, at one mean-value k-point, away from Γ, VASP relaxed twelve defect structures with PBEsol, and then, with r²SCAN, the best at each charge that the defect held. A relaxation stops, often at its first step in the second functional, once it is predicted to gain under 4 meV more in the first or 8 meV in the second, and that gain is counted. One that runs out of steps may have up to 50 meV left. The size correction (after Kumagai and Oba) uses a static permittivity of 20 to 28 by axis.", "This La has its usual valence at a charge of +1, so at −1 the last electrons may be trapped on the host's atoms beside it. Only the nearest neighbours are listed, so longer bonds may be left out. In such a compound of Ta, HSE06's gap may be too wide as well as too narrow, and the levels' depths err with it. The edges' error also passes into the formation energies of charged states, and of those with a shallow or localised carrier.", "The remaining notes are on the crystal's structure and ground state.", "A real form can lie above another if it is made at high pressure or temperature. DFT can also misrank two forms, as r²SCAN puts rutile above anatase, and hcp Co above bcc.", "In a wide-gap oxide of Ti, V, Nb, Ta, Mo or W, the gap in r²SCAN is typically 0 to 15% below the measured edge of absorption, by our tests."], "caution": "Some of these results are doubtful; see the notes after them.", "values": {"host_band_gap_eV": 5.9, "stable_charges": [1, -1], "further_charges_may_be_stable": true, "transition_levels": [{"charges": "+1/-1", "above_valence_band_eV": 4.9, "below_conduction_band_eV": 1.0}], "formation_energy_with_fermi_level_at_valence_band_top_eV": {"+1": -3.31, "-1": 6.48}, "formation_energy_with_fermi_level_in_mid_gap_eV": -0.37, "growth_for_these_energies": {"favours_the_defect": "most", "chemical_potentials_from_elements_at_0_K_eV": {"La": -4.85, "Sr": -3.62}, "in_equilibrium_with": ["elemental In", "solid InO from Alexandria", "solid La₃TaO₇ from the Materials Project", "solid LaTaO₄ from the Materials Project"]}}, "structure": {"cell": {"a": 5.707, "c": 8.248}, "sites": [["Sr", "4d", 0, 0.5, 0.25], ["In", "2a", 0, 0, 0], ["Ta", "2b", 0, 0, 0.5], ["O", "4e", 0, 0, 0.2596], ["O", "8h", 0.2063, 0.3144, 0]], "relaxed_in": "r²SCAN", "starting_structure": "a calculated one from the Materials Project"}, "ground_state": {"method": "r²SCAN", "program": "our DFT code", "energy_above_hull_meV_per_atom": 7, "magnetic_order": "none"}, "notes_on_the_results": {"notes": ["The perfect crystal gains by a distortion that a defect or a carrier set off in another calculation, so it is probably unstable at 0 K, and these numbers are for the undistorted form.", "Aligned by the mean electrostatic potential, HSE06's valence-band top lies 0.75 eV below r²SCAN's, and its conduction-band bottom 0.31 eV above r²SCAN's, whose gap is 4.84 eV with the supercell's settings. These values leave out spin–orbit coupling, which narrows the ground state's gap by 0.04 eV. Unless it is said below, a deep level stays put while those edges move, so its depth changes by that edge's shift.", "The level (+1/−1) takes more than one electron at once, but there the charge 0 lies 0.06 eV higher with its electron self-trapped (and its self-interaction taken out), so near that a negative U isn't shown.", "At a charge of +1, it has 8 O at 2.51 to 2.84 Å, where Sr had 8 O at 2.60 to 2.85 Å. At a charge of −1, it has 7 O at 2.37 to 2.91 Å, where Sr had 8 O at 2.60 to 2.85 Å (of which 1 O is now 2.90 Å away), and 3 O atoms have moved 0.9 to 1.1 Å off their sites.", "The following capture's numbers are only for information, and aren't settled, since one of its two states is never stable. At a charge of 0 the defect can capture a hole from the valence-band top, which frees 4.95 eV. The atoms then move, by 4.7 amu^½ Å in mass-weighted distance, and give 0.89 eV to phonons, so the emission peaks at 4.06 eV. Of that relaxation, 0.39 eV is the correction for the cell's size, mostly for the ions' polarisation beyond it. The motion and its forces are only those within the cell. By the forces that set off that motion, the phonons' mean energy is 81 meV, and so the Huang–Rhys factor is 11. That makes the band 0.63 eV wide at half its height in the cold, and 0.66 eV at 300 K. The two states' parabolas cross 4.6 eV up, which is the classical barrier to capture without light. Any error in HSE06's gap passes into these energies. This capture is at the level (+1/0), 4.95 eV above the valence-band top and 0.94 eV below the conduction-band bottom. That isn't among the levels above, since the state at a charge of 0 misses being stable by 0.06 eV where it comes nearest. In that state the electron traps itself. 64% of its orbital is on one Ta, with 14% on one La nearby. The Ta's 6 bonds to O, of 1.97 to 2.02 Å, lengthen by between 0.01 and 0.08 Å.", "At a charge of −1 at least one starting structure didn't settle, or rearranged the whole cell, and is left out. Where La has a partly filled d or f shell, its levels are less sure, since r²SCAN misplaces such a shell.", "With the Fermi level at the valence-band top, the formation energy is 1.64 eV at a charge of 0. By these runs that charge is never stable.", "O₂ is taken as no richer than at 1000 K and 1 bar, and all else is at 0 K. With the Fermi level less than 3.31 eV above the valence-band top its energy is below zero, so it would form until it had pushed the Fermi level back.", "The remaining notes are on the crystal's structure and ground state.", "The crystal lies 7 meV per atom above another structure of this formula, a measured one (COD 1544359) in space group P2_1/c."], "on_the_method": {"known_error": "Twenty donors' levels were 0.15 eV from measured ones on average, but the seven deeper than 0.1 eV were 0.4 off and the worst 1.4; formation energies were 0.5 eV off for Schottky and Frenkel pairs, nearly all in halides, and a like calculation of neutral oxygen vacancies was 0.8 eV off."}}, "run_times": {"this_property": ["Our DFT code, HSE06 single point with band energies (10 atoms, 4×4×4 k-mesh, bands at 3 k-points): 43 s on 16 vCPUs (AMD EPYC).", "Our DFT code, r²SCAN single point with band energies (10 atoms, 5×5×5 k-mesh, bands at 4 k-points): 7 s on 4 vCPUs (AMD EPYC).", "Our DFT code, r²SCAN DFPT Γ-point phonons, permittivity and Born charges with their ground state (10 atoms, 4×4×4 k-mesh, further k-points of its own for the field's response): 16 s on 16 vCPUs (AMD EPYC).", "pydefect, finite-size charge corrections, 19 runs: 2 to 4 s each on 4 vCPUs, summing to 56 s.", "Its runs, timed or not, include those on the perfect crystal, and any on an element, but not those behind its hull of competing phases."]}}